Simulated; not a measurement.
{"formula": "LaAgSe2", "space_group": "P-42_1m", "property": "effective masses", "method": {"name": "r²SCAN+rVV10 without spin–orbit coupling or phonons, as the bare bands' conductivity masses, averaged over each edge's carriers at 300 K", "program": "The DFT code and BoltzTraP2 26.3.1", "known_error": "In our tests against HSE06 with spin–orbit coupling, r²SCAN's mean masses were 8% off for the electrons of 12 semiconductors and 13% off for the holes of nine, which were mostly too light."}, "notes": ["A carrier's mass is the harmonic mean over directions.", "The distance to the next band is the least at one k-point, among the states within 0.1 eV of the edge.", "The remaining notes are on the crystal's structure and ground state.", "r²SCAN+rVV10 puts Cu's and Ag's filled d levels too high, so such a compound's gap is typically 0.6 to 1.1 eV too narrow, and can close."], "values": {"electron_mass_mₑ": 0.32, "electron_masses_by_direction_mₑ": {"in the ab plane": 0.34, "along c": 0.27}, "electron_density_of_states_mass_mₑ": 0.3, "effective_density_of_conduction_states_at_300_K_per_cm3": 4.2e+18, "conduction_bottom_at": "Γ", "distance_to_the_next_conduction_band_eV": 0.62, "hole_mass_mₑ": 0.71, "hole_masses_by_direction_mₑ": {"in the ab plane": 0.82, "along c": 0.56}, "hole_density_of_states_mass_mₑ": 0.7, "effective_density_of_valence_states_at_300_K_per_cm3": 1.5e+19, "valence_top_at": "Γ", "distance_to_the_next_valence_band_eV": 0.34}, "structure": {"cell": {"a": 6.957, "c": 4.546}, "sites": [["Ag", "2a", 0, 0, 0], ["La", "2c", 0, 0.5, 0.2459], ["Se", "4e", 0.2, 0.7, 0.7503]], "relaxed_in": "r²SCAN+rVV10", "starting_structure": "a calculated one, made by putting other elements into a structure from the Materials Project or the Crystallography Open Database and relaxing it with the learned potential PET-OMat"}, "ground_state": {"method": "r²SCAN+rVV10", "program": "dft", "energy_above_hull_meV_per_atom": 54, "magnetic_order": "none"}, "notes_on_the_results": {"notes": ["The remaining notes are on the crystal's structure and ground state.", "Another structure of this formula, one built by analogy with a form of LaCuSe₂, in space group P2_1/c, lies 53 meV per atom below the crystal."]}, "run_times": {"this_property": ["r²SCAN+rVV10 single point with band energies, 3 runs (8 atoms, 48 k-points): from 12 s (bands at 39 k-points) to 16 s (bands at 53 k-points) on 4 vCPUs (AMD EPYC), summing to 41 s.", "r²SCAN+rVV10 single point with band energies, 3 runs (8 atoms, 48 k-points): from 15 s (bands at 114 k-points) to 19 s (bands at 320 k-points) on 16 vCPUs, summing to 49 s.", "BoltzTraP2, band interpolation and Boltzmann transport (8 atoms, 3 bands, 214 irreducible k-points): 8 s on 4 vCPUs (AMD EPYC).", "Together these used 16 vCPU-minutes."]}}